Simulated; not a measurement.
{"formula": "YIr3", "space_group": "R-3m", "property": "orbital make-up of the electronic states", "method": {"name": "r²SCAN, with Löwdin's projections of the states", "program": "our DFT code", "known_error": "In our tests on 61 crystals, our DFT code and VASP agreed within 0.05 eV on a centre and 1 point on a share nine times in ten, but another choice of orbitals often changes a share by 10 to 60% of itself, and typically moves a centre by 0.1 eV, or by 0.3 for an early metal's d and 0.7 for a metal's p."}, "notes": ["Our DFT code projects the states on free atoms' orbitals, made orthogonal by Löwdin's method, and our own script averages over energy, so counts and shares are approximate.", "A shell's centre is the mean energy of the middle 80% of its filled states, over all its element's atoms, and its marks are the means around their 10% and 90% points. Its count includes its share of the bonds, so a formally empty shell has one too.", "Energies are from the Fermi level, and states are counted down to −12 eV, or −17 for Y 4d. A shell may have gaps between its marks, so its centre is a mean and needn't be a level. Weight in a distant band can pull a mark far out, and the centre too.", "Densities of states are of both spins, and are converged to about 5%, except beside narrow peaks and in dips. Those at the Fermi level are averaged over about 0.1 eV, so beside a steep edge they take in its tail.", "The rest of the states lies in shells that aren't named, such as most elements' outer s, or in no orbital, as between the atoms. Most metals' empty p shells aren't projected on, so their neighbours' counts and shares take in part of that weight.", "The d shell of Y is wide enough to take in part of the neighbours' states, so its weight in the filled states and at the Fermi level can be too high.", "These states are calculated without spin–orbit coupling, which would split Ir 5d.", "The remaining notes are on the crystal's structure and ground state.", "A real form can lie above another if it is made at high pressure or temperature. DFT can also misrank two forms, as r²SCAN puts rutile above anatase, and hcp Co above bcc."], "caution": "The crystal's structure or ground state is in some doubt; see the notes after the results.", "structure": {"cell": {"a": 5.276, "c": 26.2}, "sites": [["Y", "3a", 0, 0, 0], ["Y", "6c", 0, 0, 0.1391], ["Ir", "3b", 0, 0, 0.5], ["Ir", "6c", 0, 0, 0.3325], ["Ir", "18h", 0.1658, 0.8342, 0.4151]], "relaxed_in": "r²SCAN", "starting_structure": "a calculated one from the Materials Project"}, "values": {"filled_shells": {"Y 4d": {"electrons_per_atom": 2.1, "centre_eV": -2.84, "lower_mark_eV": -5.7, "upper_mark_eV": -0.6}, "Ir 5d": {"electrons_per_atom": 7.9, "centre_eV": -3.16, "lower_mark_eV": -5.7, "upper_mark_eV": -0.6}}, "states_at_the_fermi_level_per_eV_per_atom": 0.91, "mean_states_per_eV_per_atom_in_ranges_from_the_fermi_level": {"−1.5 to 0 eV": 1.15, "−0.3 to 0 eV": 0.94, "0 to 0.3 eV": 0.72, "0 to 1.5 eV": 0.64}, "shares_at_the_fermi_level_percent": {"Ir 5d": 82, "Y 4d": 10, "the rest": 8}, "states_at_the_fermi_level_per_eV_per_atom_of_its_element": {"Y 4d": 0.36, "Ir 5d": 0.99}}, "ground_state": {"method": "r²SCAN", "program": "our DFT code", "energy_above_hull_meV_per_atom": 12, "magnetic_order": "none"}, "notes_on_the_results": {"notes": ["Within 1.5 eV of the Fermi level the density of states, per eV and atom and averaged over about 0.1 eV, is highest (1.33) at −0.65 eV. Within 1.5 eV of the Fermi level it is lowest (0.43) at +0.50 eV.", "The remaining notes are on the crystal's structure and ground state.", "Another structure of this formula, one built by analogy with a form of YRh₃, in space group P6_3/mmc, lies 8 meV per atom below the crystal."]}, "run_times": {"this_property": ["Our DFT code, r²SCAN single point with density of states (12 atoms, 8×8×8 k-mesh, 15×15×15 k-mesh for the density of states): 36 s on 16 vCPUs (AMD EPYC)."]}}